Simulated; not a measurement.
{"formula": "Ti5V(PO4)6", "space_group": "P1", "property": "magnetic ground state among collinear orders", "method": {"name": "r²SCAN+U (U = 1.4 eV on Ti and 1 eV on V)", "program": "dft", "known_error": "On oxides and halides with a U in our tests, it told rightly whether a magnet has a net moment or is an antiferromagnet in 158 of 184, missed measured ordered moments by 0.3 μB on average, and gave an order to 10 of 11 that really have none. Its competing phases and elements may have used any of our builds. Put on one zero, their energies agreed within 0.13 meV per atom in nine of ten, but about one magnetic run in fifty ended in another state."}, "notes": ["The moments are spins alone, and a site's is that within a sphere whose radius is about 0.4 of its atom's shortest bond.", "A label such as Ti1 counts that element's sites, in the structure's order.", "In our tests on oxides, the gap in r²SCAN with a U missed measured ones by 0.5 eV on average, and was about as often too wide as too narrow.", "With a U, an order of the d orbitals can distort a crystal far more than it really does."], "caution": "Some of these results are doubtful; see the notes after them.", "values": {"magnetic_order": "antiferromagnetic", "kind_of_order_is_decided_in_this_method": false, "net_moment_μB_per_formula_unit": 0.0, "site_moments_μB": {"Ti1": [0.7, -0.7], "Ti2": [0.66, -0.66], "Ti3": [0.55, -0.55], "Ti4": [1.06, -1.06], "Ti5": [0.52, -0.52], "V": [1.5, -1.5]}, "list_of_orders": [{"order": "spins opposed in none of the Ti1–V pairs at 2.82 Å, all of the Ti1–Ti2 pairs at 2.96 Å, all at 6.32 Å and half at 6.34 Å (0.7 to 1.3 μB on only 3/5 of the Ti and 1.9 μB on V)", "energy_meV_per_magnetic_atom": -0.1}, {"order": "spins opposed in none of the Ti1–V pairs at 2.82 Å, all of the Ti1–Ti2 pairs at 2.96 Å, none at 6.32 Å and all at 6.34 Å (0.7 to 1.3 μB on only 3/5 of the Ti and 1.9 μB on V)", "energy_meV_per_magnetic_atom": 0.0}, {"order": "parallel spins (0.6 to 1.3 μB on only 3/5 of the Ti and 1.9 μB on V)", "energy_meV_per_magnetic_atom": 0}, {"order": "spins opposed in all of the Ti1–V pairs at 2.82 Å, all of the Ti1–Ti2 pairs at 2.96 Å, none at 6.32 Å and half at 6.34 Å (0.7 to 1.3 μB on only 3/5 of the Ti and 1.8 μB on V)", "energy_meV_per_magnetic_atom": 32}]}, "structure": {"cell": {"a": 8.364, "b": 8.408, "c": 8.456, "alpha": 61.93, "beta": 62.29, "gamma": 62.3}, "sites": [["Ti", "1a", 0, 0, 0], ["Ti", "1a", 0.1412, 0.1419, 0.1413], ["Ti", "1a", 0.3562, 0.3578, 0.3539], ["Ti", "1a", 0.4977, 0.4999, 0.4968], ["Ti", "1a", 0.6401, 0.6393, 0.6393], ["V", "1a", 0.8548, 0.8587, 0.8562], ["P", "1a", 0.0398, 0.748, 0.4559], ["P", "1a", 0.2455, 0.5468, 0.9532], ["P", "1a", 0.4558, 0.0401, 0.7458], ["P", "1a", 0.5462, 0.9564, 0.2457], ["P", "1a", 0.7476, 0.457, 0.0392], ["P", "1a", 0.9547, 0.2456, 0.5439], ["O", "1a", 0.0511, 0.9051, 0.2573], ["O", "1a", 0.0914, 0.747, 0.9391], ["O", "1a", 0.1087, 0.3189, 0.5039], ["O", "1a", 0.1722, 0.3938, 0.9922], ["O", "1a", 0.2415, 0.5964, 0.4353], ["O", "1a", 0.255, 0.0513, 0.9006], ["O", "1a", 0.3171, 0.5043, 0.1081], ["O", "1a", 0.395, 0.9953, 0.1704], ["O", "1a", 0.3994, 0.5634, 0.7562], ["O", "1a", 0.4383, 0.24, 0.594], ["O", "1a", 0.4973, 0.8875, 0.6727], ["O", "1a", 0.5021, 0.1098, 0.3191], ["O", "1a", 0.5619, 0.7567, 0.3986], ["O", "1a", 0.5947, 0.4383, 0.2368], ["O", "1a", 0.6081, 0.9997, 0.8206], ["O", "1a", 0.6754, 0.497, 0.8857], ["O", "1a", 0.7477, 0.9454, 0.0932], ["O", "1a", 0.7543, 0.3984, 0.5613], ["O", "1a", 0.8175, 0.6124, 0.0005], ["O", "1a", 0.8883, 0.6724, 0.4932], ["O", "1a", 0.9026, 0.2571, 0.0541], ["O", "1a", 0.9426, 0.0896, 0.7427], ["O", "1a", 0.995, 0.1744, 0.3911], ["O", "1a", 0.9982, 0.8166, 0.6099]], "relaxed_in": "r²SCAN+U (U = 1.4 eV on Ti and 1 eV on V)", "starting_structure": "a calculated one from the Alexandria database"}, "ground_state": {"method": "r²SCAN+U", "program": "dft", "energy_above_hull_meV_per_atom": 51}, "notes_on_the_results": {"notes": ["By their coarse meshes of k-points, the list's energies can be several meV off.", "The crystal's structure is within 0.1 Å of space group R3.", "The crystal's relaxation began in space group R3 with 36 atoms in the primitive cell, and didn't keep that symmetry.", "The magnetic order is undecided, since the lowest states are too close to rank with confidence. One of them has a net moment of 5.0 μB per formula unit, and the values are for another. Spins are opposed in all of the Ti1–Ti2 pairs at 2.87 Å and in none of the Ti4–Ti5 pairs at 2.87 Å.", "This is the lowest state found from 67 collinear starts. The list's distances and energies, per Ti or V atom, are from rougher runs with fewer k-points, on the structure relaxed from parallel spins. The order that ends lowest has all of Ti1–V at 2.82 Å, all of Ti1–Ti2 at 2.96 Å, 1/3 of Ti1–Ti3 at 5.01 Å, none of Ti1–Ti2 at 6.32 Å and half at 6.34 Å opposed. With the two compared states relaxed and with the full k-points, this state lies 13.2 meV per Ti or V atom below parallel spins. In the rougher runs, an opposed order at +1.2 meV per Ti or V atom has a gap in r²SCAN+U that is 0.28 eV wider than parallel spins'. The list leaves out further states, from +0.2 up. In the list, the state at +32 is a metal.", "This order ends lower than any in the list, after a relaxation that strains the crystal by up to 1.8% and shifts atoms by up to 0.14 Å.", "The electrons with a U may settle in several states, and this is the lowest that a search found in this cell. The orbitals with a U have less symmetry than the starting structure, and the atoms were free to follow. A run that starts from free atoms' orbitals, with high parallel spins, ends instead in a metal. That lies 20 meV per atom above the lowest state that a search of the orbitals finds, with both on a starting guess that a learned potential had relaxed and DFT hadn't."]}}